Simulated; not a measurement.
{"formula": "CdIn4As4Se", "space_group": "R3m", "property": "point defect", "of": {"defect": "Mg on In's site", "site": ["In", "3a", 0, 0, 0.5978]}, "method": {"name": "r²SCAN+rVV10 supercell at one k-point, searched from several starting structures in PBEsol, corrected for its size, and set against HSE06's band edges", "program": "VASP 6.6.1, with our DFT code for the band edges and the permittivity, and pydefect 0.10.1 for the correction", "known_error": "Twenty-four acceptors' levels were 0.26 eV from measured ones on average, and mostly too deep; formation energies were 0.5 eV off for Schottky and Frenkel pairs, nearly all in halides, and a like calculation of neutral oxygen vacancies was 0.8 eV off."}, "notes": ["Only the nearest neighbours are listed, so longer bonds may be left out."], "caution": "Some of these results are doubtful; see the notes after them.", "structure": {"cell": {"a": 4.299, "c": 52.852}, "sites": [["Cd", "3a", 0, 0, 0], ["In", "3a", 0, 0, 0.1983], ["In", "3a", 0, 0, 0.3986], ["In", "3a", 0, 0, 0.5978], ["In", "3a", 0, 0, 0.7984], ["As", "3a", 0, 0, 0.049], ["As", "3a", 0, 0, 0.2484], ["As", "3a", 0, 0, 0.4488], ["As", "3a", 0, 0, 0.8486], ["Se", "3a", 0, 0, 0.6474]], "relaxed_in": "r²SCAN+rVV10", "starting_structure": "a calculated one, made by putting other elements into a structure from the Materials Project or the Crystallography Open Database and relaxing it with the learned potential PET-OMat"}, "values": {"host_band_gap_eV": 0.43, "stable_charges": [0, -1], "transition_levels": [{"charges": "0/-1", "above_valence_band_eV": 0.04, "below_conduction_band_eV": 0.39, "kind": "shallow acceptor"}], "formation_energy_with_fermi_level_at_valence_band_top_eV": {"0": 0.81, "-1": 0.86}, "formation_energy_with_fermi_level_in_mid_gap_eV": 0.64, "growth_for_these_energies": {"favours_the_defect": "most", "chemical_potentials_from_elements_at_0_K_eV": {"Mg": -1.67, "In": -0.6}, "in_equilibrium_with": ["the phases into which the crystal would decompose, in its place", "solid InAs from the Materials Project", "solid CdSe from the Materials Project", "solid CdAs from the Materials Project", "solid MgSe from the Materials Project"]}}, "ground_state": {"method": "r²SCAN+rVV10", "program": "our DFT code", "energy_above_hull_meV_per_atom": 8, "magnetic_order": "none"}, "notes_on_the_results": {"notes": ["Charges from +1 to −1 were calculated, in a supercell of 70 atoms whose images lie 11.4 Å apart. There, at one mean-value k-point, away from Γ, VASP relaxed ten defect structures with PBEsol, and then, with r²SCAN+rVV10, the best at each charge that the defect held. A relaxation stops, often at its first step in the second functional, once it is predicted to gain under 4 meV more in the first or 8 meV in the second, and that gain is counted. One that runs out of steps may have up to 50 meV left. The size correction (after Kumagai and Oba) uses a static permittivity of 12.9 to 13.0 by axis, from our DFT code's perturbation theory with r²SCAN. That functional gives this crystal a direct gap of only 0.16 eV, so the permittivity is a rough one, from a coarse k-mesh that avoids the points of high symmetry. Of three sites it is on the one that is lowest at a charge of −1, by 0.28 and 0.61 eV in PBEsol. Its other charges were started only there, and on another site its levels may differ. Of the four sites that In has, only three were calculated.", "Aligned by the mean electrostatic potential, HSE06's valence-band top lies 0.14 eV below r²SCAN+rVV10's, and its conduction-band bottom 0.16 eV above r²SCAN+rVV10's, whose gap is 0.13 eV with the supercell's settings. Unless it is said below, a deep level stays put while those edges move, so its depth changes by that edge's shift.", "The level (0/−1) is shallow: no deeper state of its hole was found by a search that began in PBEsol, and a hydrogen-like model with a calculated band mass of 0.5 free-electron masses binds it by roughly 0.041 eV.", "At a charge of −1, it has 1 Se at 2.52 Å and 3 As at 2.57 Å, where In had 3 As at 2.62 Å and 1 Se at 2.62 Å.", "These energies put the crystal 8 meV per atom above its competing phases of other formulas, which is within the functional's error, so it is taken as level with them, which narrows the chemical potentials' range or fixes them.", "The remaining notes are on the crystal's structure and ground state.", "In r²SCAN+rVV10, a gap as narrow as this crystal's is often half the real one, or less."]}, "run_times": {"this_property": ["Our DFT code, r²SCAN single point, 2 runs (10 atoms): 9 s (49 k-points) and 22 s (169 k-points) on 4 vCPUs (AMD EPYC).", "Our DFT code, r²SCAN single point with band energies, 3 runs (10 atoms, 100 k-points): from 14 s (bands at 8 k-points) to 24 s (bands at 55 k-points) on 4 vCPUs (AMD EPYC), summing to 55 s.", "Our DFT code, HSE06 single point (10 atoms, 64 k-points): 96 s on 16 vCPUs (Intel Xeon).", "Our DFT code, HSE06 single point with band energies (10 atoms, 64 k-points, bands at 3 k-points): 1.9 min on 16 vCPUs (Intel Xeon 6975P-C).", "Our DFT code, r²SCAN single point with band energies (10 atoms, 100 k-points, bands at 4 k-points): 31 s on 4 vCPUs (Intel Xeon Platinum 8124M).", "Our DFT code, r²SCAN DFPT permittivity and Born charges with their ground state (10 atoms, 25 k-points): 6.9 min on 4 vCPUs (AMD EPYC).", "Our DFT code, r²SCAN DFPT Γ-point phonons with their ground state (10 atoms, 25 k-points): 43 min on 4 vCPUs (Intel Xeon Platinum 8488C).", "pydefect, finite-size charge corrections, 9 runs: 2 to 3 s each on 4 vCPUs (AMD EPYC), summing to 21 s.", "Its runs, timed or not, include those on the perfect crystal, and any on an element, but not those behind its hull of competing phases."]}}